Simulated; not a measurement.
{"formula": "BaCa2Ga2", "space_group": "C2/m", "property": "relaxed structure and formation energy", "method": {"name": "r²SCAN", "program": "dft", "known_error": "On alloys and other crystals with few anions or none in our tests, it missed measured formation enthalpies by 0.05 eV per atom and volumes by 1.5% on average. Its competing phases and elements may have used any of our builds. Put on one zero, their energies agreed within 0.13 meV per atom in nine of ten, but about one magnetic run in fifty ended in another state."}, "notes": ["A learned potential took the relaxation's first steps, and DFT finished it. No distortion of lower symmetry was looked for, except any that an order of spins or orbitals brings, so the crystal may be unstable against one.", "The hull is built from a list of measured and predicted phases of these elements, in the same method. Most of those were relaxed by a learned potential and then loosely by DFT, which in a few left the potential's cell as it was.", "The states at the Fermi level are averaged over about 0.1 eV.", "The formation energy is relative to bcc Ba, fcc Ca and α-Ga.", "Our list of phases has no other structure of this formula, so none was compared."], "caution": "Some of these results are doubtful; see the notes after them.", "structure": {"cell": {"a": 12.949, "b": 4.459, "c": 6.077, "beta": 101.65}, "sites": [["Ba", "2a", 0, 0, 0], ["Ca", "4i", 0.3425, 0, 0.413], ["Ga", "4i", 0.267, 0, 0.8931]], "relaxed_in": "r²SCAN", "before_relaxation": {"source": "a calculated one from the Alexandria database", "space_group": "C2/m", "cell": {"a": 12.87, "b": 4.5, "c": 6.105, "beta": 101.49}, "sites": [["Ba", "2a", 0, 0, 0], ["Ca", "4i", 0.3436, 0, 0.4131], ["Ga", "4i", 0.2688, 0, 0.8915]]}}, "values": {"formation_energy_eV_per_atom": -0.383, "energy_above_hull_meV_per_atom": 60, "cohesive_energy_eV_per_atom": 2.76, "band_gap_eV": 0.0, "states_at_fermi_level_per_eV_per_atom": 0.73, "unenhanced_sommerfeld_coefficient_mJ_per_K2_per_mol_of_atoms": 1.72, "density_g_per_cm3": 3.45, "volume_Å3_per_atom": 34.37, "magnetic_order": "ferromagnetic", "kind_of_order_is_decided_in_this_method": false, "net_moment_μB_per_formula_unit": 0.48, "dimensions_of_bonding": 3, "is_polar": false, "nearest_neighbours_Å": {"Ga–Ga": 2.66, "Ca–Ga": 3.06, "Ba–Ga": 3.64}, "neighbours": {"Ba": "6 Ga (2 at 3.64 and 4 at 3.70 Å), 8 Ca (4 at 4.18 and 4 at 4.35 Å) and 2 Ba at 4.46 Å", "Ca": "4 Ga (2 at 3.06, 1 at 3.11 and 1 at 3.26 Å), 3 Ca (2 at 3.59 and 1 at 4.00 Å) and 4 Ba (2 at 4.18 and 2 at 4.35 Å)", "Ga": "2 Ga at 2.66 Å (114° apart), 4 Ca (2 at 3.06, 1 at 3.11 and 1 at 3.26 Å) and 3 Ba (1 at 3.64 and 2 at 3.70 Å)"}, "lowest_mixture_of_other_formulas": [{"formula": "Ba8Ga7", "space_group": "P2_13", "share_of_atoms": 0.375, "formation_energy_eV_per_atom": -0.468, "structure_is_from": "the Materials Project"}, {"formula": "Ca28Ga11", "space_group": "Imm2", "share_of_atoms": 0.361, "formation_energy_eV_per_atom": -0.362, "structure_is_from": "the Materials Project"}, {"formula": "Ca8Ga7", "space_group": "P2_13", "share_of_atoms": 0.264, "formation_energy_eV_per_atom": -0.519, "structure_is_by_analogy": true}], "energy_above_that_mixture_meV_per_atom": 60}, "notes_on_the_results": {"notes": ["The magnetic order is undecided, since no order with opposed spins was tried. DFT often gives a metal weak moments that the real one lacks, so this one's may not be real."]}, "run_times": {"relaxation_and_ground_state": ["The learned potential PET-MAD, first guess at the structure, which DFT may not use (5 atoms): 12 s on 4 vCPUs (AMD EPYC).", "r²SCAN single point, 5 runs (5 atoms): from 7 s (192 k-points, light settings) to 20 s (192 k-points, spin-polarised, light settings) on 4 vCPUs (AMD EPYC), summing to 83 s.", "r²SCAN single point (5 atoms, 576 k-points, spin-polarised): 20 s on 16 vCPUs (AMD EPYC).", "r²SCAN relaxation, 2 runs (5 atoms, 240 k-points): 6 s (4 steps) and 25 s (spin-polarised, 6 steps) on 16 vCPUs.", "r²SCAN single point with band energies (5 atoms, 576 k-points, bands at 341 k-points, spin-polarised): 33 s on 16 vCPUs (AMD EPYC).", "Together these used 29 vCPU-minutes."]}}